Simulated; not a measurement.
{"formula": "MnF3", "space_group": "Pbam", "property": "electric field gradients and quadrupole couplings", "method": {"name": "r²SCAN+U (U = 1.7 eV on Mn)", "program": "dft", "known_error": "In our tests on 74 crystals, none a known magnet or with a U, 83 quadrupole couplings lay typically 10% from the measured ones, but small ones can be far off, and in four salts with nearly degenerate d orbitals Fe's Mössbauer splittings were mostly 1.6 to 3 times too large."}, "notes": ["The gradients are for atoms at rest. Vzz is the tensor's principal value of largest size. A coupling is the size of eQVzz/h, for the isotope's tabulated quadrupole moment Q (Stone, IAEA, INDC(NDS)-0833, 2021). A site's number counts its element's sites in the structure's order.", "The gradients are those of the magnetic state, whose order, uneven filling of the orbitals or slight distortion can give a site a gradient or an asymmetry that the structure's symmetry forbids. Where it makes a site's atoms differ, the largest is given. An NQR line leaves out the hyperfine field of that order, which would split it.", "The remaining notes are on the crystal's structure and ground state.", "In our tests on five chlorides and bromides, the gap in r²SCAN with a U was up to 1.5 eV too narrow. We have tested no fluoride, whose gap may be several eV too narrow.", "r²SCAN+U can choose the wrong magnetic order, or give one to a crystal that really has none."], "caution": "Some of these results are doubtful; see the notes after them.", "structure": {"cell": {"a": 5.32, "b": 5.488, "c": 3.824}, "sites": [["Mn", "2a", 0, 0, 0], ["F", "2b", 0, 0, 0.5], ["F", "4g", 0.2172, 0.311, 0]], "relaxed_in": "r²SCAN+U (U = 1.7 eV on Mn)", "starting_structure": "a calculated one from the Materials Project"}, "values": {"sites": {"Mn": {"Vzz_1e21_V_per_m2": 4.3, "asymmetry": 0.95, "Vzz_axis": "towards a neighbouring F", "isotope": "55Mn", "quadrupole_coupling_size_MHz": 34.3, "highest_NQR_line_MHz": 9.14}, "F1": {"Vzz_1e21_V_per_m2": 15.8, "asymmetry": 0.1}, "F2": {"Vzz_1e21_V_per_m2": 15.2, "asymmetry": 0.07}}}, "ground_state": {"method": "r²SCAN+U", "program": "dft", "energy_above_hull_meV_per_atom": 13, "magnetic_order": "ferromagnetic"}, "notes_on_the_results": {"notes": ["By Löwdin's projections, Mn's d orbitals hold 4.83 electrons, and dxy + dx²−y² − (dxz + dyz)/2 − dz² is +0.39, with z along the axis of Vzz. These counts move charge from anions to cations, so they compare only between sites with like neighbours, and to about 0.03 electron. A positive imbalance makes Vzz more positive, but uneven p orbitals, which aren't counted, often outweigh it.", "Where the asymmetry is near 1, Vzz's sign and axis say little.", "The remaining notes are on the crystal's structure and ground state.", "The crystal lies 13 meV per atom above another structure of this formula, a measured one (COD 2310706) in space group C2/c.", "The gap depends on the magnetic order: on the k-points of the final runs in r²SCAN+U, an order with opposed spins at +10.6 meV per Mn has a gap about 1.4 eV wider than the given order's.", "The electrons with a U may settle in several states, and this is the lowest that a search found in this cell."]}, "run_times": {"this_property": ["r²SCAN+U single point with electric field gradients (8 atoms, 400 k-points, spin-polarised): 33 s on 4 vCPUs (AMD EPYC).", "r²SCAN+U single point (8 atoms, 400 k-points, spin-polarised): 33 s on 4 vCPUs (AMD EPYC).", "Together these used 4.4 vCPU-minutes."]}}